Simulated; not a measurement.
{"formula": "Eu2Fe(BO3)2", "space_group": "C2/m", "property": "effective masses", "method": {"name": "r²SCAN+U without spin–orbit coupling or phonons, as the bare bands' conductivity masses, averaged over each edge's carriers at 300 K", "program": "The DFT code and BoltzTraP2 26.3.1"}, "notes": ["A carrier's mass is the harmonic mean over directions.", "The distance to the next band is the least at one k-point, among the states within 0.1 eV of the edge.", "A density-of-states mass is that of one band with both spins which would hold as many carriers.", "Spin–orbit coupling on its heavy atoms can change the masses markedly.", "The moments are held in their order, which a real crystal may have lost at 300 K. Another order, even of nearly the same energy, can halve or double a heavy mass.", "Values are capped at 50 mₑ. A heavier mass is only rough, and the interpolation's noise can make it far too light.", "These masses can depend strongly on the U, and with the same U two codes differed by a quarter in one of our tests. Real carriers in such a crystal may hop as small polarons, which are left out.", "Coordinates of k are in the reciprocal axes of the conventional cell.", "The remaining notes are on the crystal's structure and ground state.", "r²SCAN can make the volume of a compound of divalent Eu 5% too small.", "r²SCAN puts europium's filled 4f states too high, so the real gap may be much wider than r²SCAN's.", "r²SCAN+U can choose the wrong magnetic order, or give one to a crystal that really has none."], "caution": "Some of these results are doubtful; see the notes after them.", "values": {"electron_mass_mₑ": 1.2, "electron_masses_by_direction_mₑ": {"at 12° from the normal to the ab plane": 0.95, "along b": 1.4, "at 12° from a": 1.5}, "electron_density_of_states_mass_mₑ": 0.78, "effective_density_of_conduction_states_at_300_K_per_cm3": 1.7e+19, "conduction_bottom_at": "Γ", "distance_to_the_next_conduction_band_of_its_spin_eV": 0.67, "distance_to_the_conduction_bottom_of_the_other_spin_eV": 0.95, "hole_mass_mₑ": 11, "hole_masses_by_direction_mₑ": {"along a": 5.8, "along b": 11, "normal to the ab plane": "over 50"}, "hole_density_of_states_mass_mₑ": 10, "effective_density_of_valence_states_at_300_K_per_cm3": 8.3e+20, "valence_top_at": "zone-boundary point k = (0, 0, 0.5)", "distance_to_the_next_valence_band_of_its_spin_eV": 0.0, "distance_to_the_valence_top_of_the_other_spin_eV": "over 3"}, "structure": {"cell": {"a": 9.193, "b": 5.102, "c": 6.172, "beta": 118.97}, "sites": [["Eu", "4i", 0.2081, 0, 0.6897], ["Fe", "2a", 0, 0, 0], ["B", "4i", 0.4465, 0, 0.2408], ["O", "4i", 0.279, 0, 0.1569], ["O", "8j", 0.0346, 0.2674, 0.283]], "relaxed_in": "r²SCAN+U (U = 2.5 eV on Fe)", "starting_structure": "a calculated one from the Alexandria database"}, "ground_state": {"method": "r²SCAN+U", "program": "dft", "energy_above_hull_meV_per_atom": 73, "magnetic_order": "ferrimagnetic"}, "notes_on_the_results": {"notes": ["The valence band comes within 0.02 eV of its top at Γ too.", "Holes, whose edge lies at the zone-boundary point k = (0, 0, 0.5): 5.82 mₑ along a, 11.1 along b and 770 normal to the ab plane, with a harmonic mean of 11.4. Their band comes within 0.02 eV of that edge at Γ, where the gap counts as direct. Their density-of-states mass, that of one band with both spins which would hold as many carriers as all their valleys do, is 10.3 mₑ. At the edge's own wavevector, the next band of its spin lies 0.02 eV lower. Among the states within 0.1 eV of the edge, that vertical distance falls to zero. The other spin's edge lies about 3.20 eV lower.", "The gap of these bands, 0.11 eV, is well under HSE06's, 1.81, so their edges may be other states than the real ones, or have other shapes.", "The real crystal may be a metal, without these band edges.", "r²SCAN+U puts europium's filled 4f states too high, so the holes here may be theirs where a real crystal's aren't.", "The remaining notes are on the crystal's structure and ground state.", "The lowest calculated mixture of competing phases rests on the fitted energy of Fe, with which that metal's compounds are usually off by 0.1 eV for each of its atoms, and seldom by over 0.3. Alloys and other metal-rich compounds of Fe are left out in r²SCAN+U, and one of them might lower the mixture.", "Going by its formulas, the lowest mixture of competing phases holds more trivalent Eu than the crystal does. r²SCAN binds that ion too weakly, and so puts the crystal too low against that mixture."], "on_the_method": {"known_error": "We have no test on magnets or on bands as narrow as its holes', whose masses depend strongly on the functional and the U, and whose real carriers often hop as small polarons."}}, "run_times": {"this_property": ["r²SCAN+U single point with band energies, 5 runs (11 atoms, 320 k-points, spin-polarised): from 9 s (bands at 115 k-points) to 29 s (bands at 320 k-points) on 16 vCPUs, summing to 83 s.", "BoltzTraP2, band interpolation and Boltzmann transport (11 atoms, 15 bands, 379 irreducible k-points): 12 s on 4 vCPUs (AMD EPYC).", "Together these used 23 vCPU-minutes."]}}